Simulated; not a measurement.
{"formula": "TlBH4", "space_group": "F-43m", "property": "refractive index and optical absorption", "method": {"name": "r²SCAN with spin–orbit coupling, by independent particles, with the shift that would give HSE06's gap without the coupling, and without excitons, local fields or phonons", "program": "dft", "known_error": "In our tests it missed 15 measured gaps of compounds of Tl, Pb or Bi by 0.4 eV on average, mostly too low, and eight refractive indices were 4% too high."}, "notes": ["Each transition is smeared by 0.1 eV, which limits how well an onset is placed.", "The remaining notes are on the crystal's structure and ground state.", "The gap in r²SCAN is typically 20 to 30% too narrow, by our tests.", "With spin–orbit coupling a gap in r²SCAN is usually too narrow, so it needn't be nearer the real one than the gap without."], "values": {"refractive_index_at_long_wavelengths": 1.91, "electronic_permittivity": 3.65, "refractive_index_at_589_nm": 1.97, "abbe_number": 21, "onset_of_direct_absorption_at_1_per_μm_eV": 4.47, "onset_above_band_gap_eV": 0.04, "onset_of_direct_absorption_at_10_per_μm_eV": 4.64, "direct_absorption_at_589_nm_per_μm": 0, "efficiency_of_an_ideal_solar_cell_0.5_μm_thick_by_direct_absorption_percent": 0.0}, "structure": {"cell": {"a": 6.784}, "sites": [["Tl", "4a", 0, 0, 0], ["B", "4b", 0.5, 0.5, 0.5], ["H", "16e", 0.3955, 0.3955, 0.3955]], "relaxed_in": "r²SCAN", "starting_structure": "a calculated one, made by putting other elements into a structure from the Materials Project or the Crystallography Open Database and relaxing it with the learned potential PET-OMat"}, "ground_state": {"method": "r²SCAN", "program": "dft", "energy_above_hull_meV_per_atom": 8, "magnetic_order": "none"}, "notes_on_the_results": {"notes": ["Every transition is moved up by 0.57 eV, which without the coupling would make the least direct gap 4.89 eV, as in HSE06. The coupling narrows r²SCAN's least direct gap by 0.41 eV, to 3.91 eV, which the shift makes 4.47 eV. It narrows r²SCAN's band gap by 0.45 eV, and the same change turns the 4.89 eV in HSE06 into 4.44 eV.", "Up to 11 eV, the mean ε₂, smoothed by 0.1 eV, has peaks of 6.3 at 6.2 eV, 6.4 at 7.0 eV and 4.0 at 9.6 eV.", "Without the coupling, by the same functional and shift, absorption would reach 1 per μm at 4.89 eV, which is at its band gap of 4.89 eV; the index at 589 nm would be 1.94; the Abbe number would be 24.1; a film's efficiency would be 0.0%."]}, "run_times": {"this_property": ["r²SCAN single point, 2 runs (6 atoms): 5 s (5×5×5 k-mesh) and 7 s (8×8×8 k-mesh) on 4 vCPUs (Intel Xeon).", "HSE06 single point (6 atoms, 4×4×4 k-mesh): 12 s on 16 vCPUs (Intel Xeon).", "r²SCAN+SOC single point with band energies (6 atoms, 5×5×5 k-mesh, with a search for the band edges over many further k-points): 5 s on 16 vCPUs (Intel Xeon).", "r²SCAN+SOC single point with independent-particle optics (6 atoms, 6×6×6 k-mesh, 36×36×36 k-mesh for the optics, 56 bands): 98 s on 16 vCPUs (Intel Xeon).", "r²SCAN single point with independent-particle optics (6 atoms, 6×6×6 k-mesh, 36×36×36 k-mesh for the optics, 28 bands): 31 s on 16 vCPUs (Intel Xeon).", "r²SCAN single point with independent-particle optics (6 atoms, 6×6×6 k-mesh, 28 bands, k·p interpolation between the k-points): 16 s on 4 vCPUs (Intel Xeon).", "Together these used 41 vCPU-minutes."]}}